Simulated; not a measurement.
{"formula": "FeN2Se2", "space_group": "C2/m", "property": "orbital make-up of the electronic states", "method": {"name": "r²SCAN+rVV10, with Löwdin's projections of the states", "program": "our DFT code", "known_error": "In our tests on 61 crystals, our DFT code and VASP agreed within 0.05 eV on a centre and 1 point on a share nine times in ten, but another choice of orbitals often changes a share by 10 to 60% of itself, and typically moves a centre by 0.1 eV, or by 0.3 for an early metal's d and 0.7 for a metal's p."}, "notes": ["Our DFT code projects the states on free atoms' orbitals, made orthogonal by Löwdin's method, and our own script averages over energy, so counts and shares are approximate.", "A shell's centre is the mean energy of the middle 80% of its filled states, over all its element's atoms, and its marks are the means around their 10% and 90% points. Its count includes its share of the bonds, so a formally empty shell has one too.", "What a shell has below the lowest energy that is counted, as in the 2s bands of N, O and F, is left out, so its count can be short.", "Energies are from the Fermi level, and states are counted down to −12 eV. A shell may have gaps between its marks, so its centre is a mean and needn't be a level. Weight in a distant band can pull a mark far out, and the centre too.", "Densities of states are of both spins, and are converged to about 5%, except beside narrow peaks and in dips. Those at the Fermi level are averaged over about 0.1 eV, so beside a steep edge they take in its tail.", "The rest of the states lies in shells that aren't named, such as most elements' outer s, or in no orbital, as between the atoms. Most metals' empty p shells aren't projected on, so their neighbours' counts and shares take in part of that weight.", "These states are calculated without spin–orbit coupling, which would split Se 4p.", "The remaining notes are on the crystal's structure and ground state.", "r²SCAN+rVV10 can give a metal moments that are too large, or that the real one lacks, and can choose the wrong order."], "caution": "The crystal's structure or ground state is in some doubt; see the notes after the results.", "structure": {"cell": {"a": 6.001, "b": 3.35, "c": 9.908, "beta": 95.04}, "sites": [["Fe", "2a", 0, 0, 0], ["N", "4i", -0.038, 0, 0.5482], ["Se", "4i", 0.3094, 0, 0.8588]], "relaxed_in": "r²SCAN+rVV10", "starting_structure": "a calculated one from the Alexandria database"}, "values": {"filled_shells": {"Fe 3d": {"electrons_per_atom": 6.5, "centre_eV": -2.96, "lower_mark_eV": -4.8, "upper_mark_eV": -0.7}, "N 2p": {"electrons_per_atom": 3.0, "centre_eV": -7.1, "lower_mark_eV": -9.0, "upper_mark_eV": -5.8}, "Se 4p": {"electrons_per_atom": 4.3, "centre_eV": -3.38, "lower_mark_eV": -5.5, "upper_mark_eV": -1.1}}, "states_at_the_fermi_level_per_eV_per_atom": 0.16, "mean_states_per_eV_per_atom_in_ranges_from_the_fermi_level": {"−1.5 to 0 eV": 0.35, "−0.3 to 0 eV": 0.21, "0 to 0.3 eV": 0.18, "0 to 1.5 eV": 0.52}, "shares_at_the_fermi_level_percent": {"Se 4p": 52, "Fe 3d": 44, "the rest": 3}, "states_at_the_fermi_level_per_eV_per_atom_of_its_element": {"Fe 3d": 0.34, "N 2p": 0.0, "Se 4p": 0.2}}, "ground_state": {"method": "r²SCAN+rVV10", "program": "our DFT code", "energy_above_hull_meV_per_atom": 75, "magnetic_order": "ferromagnetic", "kind_of_order_is_decided_in_this_method": false}, "notes_on_the_results": {"notes": ["Within 1.5 eV of the Fermi level the density of states, per eV and atom and averaged over about 0.1 eV, is highest (0.82) at +0.95 eV. Within 1.5 eV of the Fermi level it is lowest (0.15) at +0.05 eV.", "The remaining notes are on the crystal's structure and ground state.", "The magnetic order is undecided, since the lowest states are too close to rank with confidence."]}, "run_times": {"this_property": ["Our DFT code, r²SCAN+rVV10 single point with density of states (5 atoms, 576 k-points, 3,388-point k-mesh for the density of states, spin-polarised): 3.8 min on 16 vCPUs (AMD EPYC)."]}}